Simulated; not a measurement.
{"formula": "Ba2AgP3", "space_group": "Fmmm", "property": "relaxed structure and formation energy", "method": {"name": "r²SCAN+rVV10", "program": "dft", "known_error": "On compounds with a large volume per atom in our tests, it missed measured formation enthalpies by 0.06 eV per atom and volumes by 1.7% on average. Its competing phases and elements may have used any of our builds. Put on one zero, their energies agreed within 0.13 meV per atom in nine of ten, but about one magnetic run in fifty ended in another state."}, "notes": ["A learned potential took the relaxation's first steps, and DFT finished it. No distortion of lower symmetry was looked for, except any that an order of spins or orbitals brings, so the crystal may be unstable against one.", "In our tests the cohesive energies of 22 transition metals missed by 0.4 eV per atom on average, and a compound carries its elements' errors in proportion.", "The states at the Fermi level are averaged over about 0.1 eV.", "A label such as Ba1 counts that element's sites, in the structure's order.", "The formation energy is relative to bcc Ba, fcc Ag and black P (measured enthalpies usually start from red P or else from white P, which lies higher).", "Our list of phases has no other structure of this formula, so none was compared."], "values": {"formation_energy_eV_per_atom": -0.806, "energy_above_hull_meV_per_atom": 148, "cohesive_energy_eV_per_atom": 3.85, "band_gap_eV": 0.0, "states_at_fermi_level_per_eV_per_atom": 0.31, "unenhanced_sommerfeld_coefficient_mJ_per_K2_per_mol_of_atoms": 0.73, "density_g_per_cm3": 5.01, "volume_Å3_per_atom": 26.29, "magnetic_order": "antiferromagnetic", "kind_of_order_is_decided_in_this_method": true, "net_moment_μB_per_formula_unit": 0.0, "dimensions_of_bonding": 3, "is_polar": false, "nearest_neighbours_Å": {"P–P": 2.12, "Ag–P": 2.4, "Ba–P": 3.28}, "neighbours": {"Ba1": "8 P (4 at 3.41 and 4 at 3.50 Å) and 4 Ag at 3.50 Å", "Ba2": "10 P (2 at 3.28, 4 at 3.39 and 4 at 3.50 Å) and 2 Ag at 3.50 Å", "Ag": "3 P (1 at 2.40 and 2 at 2.45 Å) [AgP₃ trigonal plane]", "P1": "1 Ag at 2.40 Å and 6 Ba (2 at 3.28 and 4 at 3.41 Å)", "P2": "1 P at 2.12 Å, 1 Ag at 2.45 Å (P–P–Ag 124°) and 6 Ba (2 at 3.39 and 4 at 3.50 Å)"}, "shortest_distances_of_other_pairs_Å": {"Ba–Ba": 3.75}, "lowest_mixture_of_other_formulas": [{"formula": "BaP2", "space_group": "P2_1/c", "share_of_atoms": 0.5, "formation_energy_eV_per_atom": -1.016, "structure_is_from": "the Materials Project"}, {"formula": "BaAgP", "space_group": "P6_3/mmc", "share_of_atoms": 0.5, "formation_energy_eV_per_atom": -0.892, "structure_is_from": "the Materials Project"}], "energy_above_that_mixture_meV_per_atom": 148}, "structure": {"cell": {"a": 8.765, "b": 9.543, "c": 15.084}, "sites": [["Ba", "8f", 0.25, 0.25, 0.25], ["Ba", "8g", 0.2142, 0, 0], ["Ag", "8i", 0, 0, 0.3379], ["P", "8i", 0, 0, 0.1785], ["P", "16m", 0, 0.2118, 0.4296]], "relaxed_in": "r²SCAN+rVV10", "before_relaxation": {"source": "a guess, made by putting other elements into a known structure and scaling its cell", "space_group": "Fmmm", "cell": {"a": 9.313, "b": 9.421, "c": 14.884}, "sites": [["Ba", "8f", 0.25, 0.25, 0.25], ["Ba", "8g", 0.2271, 0, 0], ["Ag", "8i", 0, 0, 0.3307], ["P", "8i", 0, 0, 0.1732], ["P", "16m", 0, 0.2123, 0.4156]]}}, "notes_on_the_results": {"notes": ["The hull is built from a list of measured and predicted phases of these elements, in the same method. Most of those were relaxed by a learned potential and then loosely by DFT, which in a few left the potential's cell as it was. Unlike the crystal, the competing phases and elements weren't searched for opposed orders of spins that no one atom holds, which could lower some of them.", "Through its 8 P, Ba1 shares faces with 6 Ba, edges with 6 Ba and 4 Ag, and corners with 8 Ba. Through its 10 P, Ba2 shares faces with 8 Ba, edges with 8 Ba and 2 Ag, and corners with 4 Ba and 6 Ag. Through its 3 P, Ag shares edges with 6 Ba, and corners with 6 Ba.", "Each spin is spread over several atoms or lies between them. The spin density's absolute value adds up to 0.55 μB per formula unit, and the moments within atomic spheres, without their signs, to 0.24. The state that counts as parallel spins has a net moment of 0.34 μB per formula unit. DFT often gives a metal weak moments that the real one lacks, so this one's may not be real."]}, "run_times": {"relaxation_and_ground_state": ["The learned potential PET-MAD, first guess at the structure, which DFT may not use (12 atoms): 19 s on 4 vCPUs (AMD EPYC).", "r²SCAN+rVV10 single point, 2 runs (12 atoms): 14 s (128 k-points, light settings) and 16 s (32 k-points, spin-polarised) on 4 vCPUs (AMD EPYC).", "r²SCAN+rVV10 single point, 9 runs: from 9 s (12 atoms, 128 k-points, spin-polarised, light settings) to 55 s (24 atoms, 64 k-points, spin-polarised, light settings) on 16 vCPUs (AMD EPYC), summing to 3.7 min.", "r²SCAN+rVV10 relaxation (12 atoms, 128 k-points, 8 steps): 15 s on 16 vCPUs (AMD EPYC).", "r²SCAN+rVV10 single point, 16 runs (spin-polarised): from 13 s (12 atoms, 60 k-points, light settings) to 2.7 min (24 atoms, 144 k-points) on 4 vCPUs (Intel Xeon), summing to 12 min.", "r²SCAN+rVV10 single point, 2 runs (24 atoms, 360 k-points, spin-polarised): 50 to 55 s each on 16 vCPUs (Intel Xeon).", "r²SCAN+rVV10 single point with band energies (24 atoms, 144 k-points, bands at 84 k-points, spin-polarised): 6.6 min on 16 vCPUs (Intel Xeon).", "Together these used 4.1 vCPU-hours."]}}